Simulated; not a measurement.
{"formula": "La2CuIrO6", "space_group": "C2/m", "property": "orbital make-up of the electronic states", "method": {"name": "r²SCAN+U (U = 3 eV on Cu), with Löwdin's projections of the states", "program": "our DFT code", "known_error": "In our tests on eleven compounds of Cr to Ni, VASP's U, which acts on other orbitals than our DFT code's, gave the d states 1 to 9 points more of the valence edge, in one made the lowest empty state another band's, and moved the d states' centre up by up to 0.4 eV and the anion's p down by up to 0.6 in the five where those were compared, while another choice of orbitals often changes a share by 10 to 60% of itself."}, "notes": ["Our DFT code projects the states on free atoms' orbitals, made orthogonal by Löwdin's method, and our own script averages over energy, so counts and shares are approximate.", "A shell's centre is the mean energy of the middle 80% of its filled states, over all its element's atoms, and its marks are the means around their 10% and 90% points. Its count includes its share of the bonds, so a formally empty shell has one too.", "What a shell has below the lowest energy that is counted, as in the 2s bands of N, O and F, is left out, so its count can be short.", "Energies are from the valence-band top, and states are counted down to −12 eV. A shell may have gaps between its marks, so its centre is a mean and needn't be a level. Weight in a distant band can pull a mark far out, and the centre too.", "The U lowers the filled states of the shell that it acts on and raises the empty ones, so these figures depend on its size.", "The shares of the highest filled and the lowest empty state are means over any states that are degenerate with them. Those within 0.3 eV can differ, since a flatter band nearby can outweigh that state.", "The rest of the states lies in shells that aren't named, such as most elements' outer s, or in no orbital, as between the atoms. Most metals' empty p shells aren't projected on, so their neighbours' counts and shares take in part of that weight.", "The d shell of La is wide enough to take in part of the neighbours' states, so its weight in the filled states can be too high.", "The f shell of La is empty in the free atom, so its count is mixed in from other states, and its weight in the filled states depends much on the projection.", "These states are calculated without spin–orbit coupling, which would split Ir 5d.", "The remaining notes are on the crystal's structure and ground state.", "With spin–orbit coupling a gap in r²SCAN+U is usually too narrow, so it needn't be nearer the real one than the gap without.", "The magnetic orders were compared without spin–orbit coupling, which is strong on Ir, and can change which is lowest.", "r²SCAN+U can choose the wrong magnetic order, or give one to a crystal that really has none.", "Where Cu is beyond divalent, the gap and the moments can be false: r²SCAN with a U gave both to LaCuO₃, whose films are paramagnetic metals (Wang et al., arXiv:2504.07369, 2025)."], "caution": "The crystal's structure or ground state is in some doubt; see the notes after the results.", "values": {"filled_shells": {"La 5d": {"electrons_per_atom": 1.1, "centre_eV": -3.98, "lower_mark_eV": -6.2, "upper_mark_eV": -1.4}, "La 4f": {"electrons_per_atom": 0.2, "centre_eV": -3.01, "lower_mark_eV": -5.5, "upper_mark_eV": -0.8}, "Cu 3d": {"electrons_per_atom": 9.2, "centre_eV": -4.0, "lower_mark_eV": -6.0, "upper_mark_eV": -1.9}, "Ir 5d": {"electrons_per_atom": 6.6, "centre_eV": -3.44, "lower_mark_eV": -6.7, "upper_mark_eV": -0.2}, "O 2p": {"electrons_per_atom": 4.9, "centre_eV": -3.71, "lower_mark_eV": -6.4, "upper_mark_eV": -1.5}}, "shares_within_0.3_eV_of_the_valence_band_top_percent": {"Ir 5d": 52, "O 2p": 36, "Cu 3d": 4, "La 5d": 4, "La 4f": 1, "the rest": 3}, "shares_within_0.3_eV_of_the_conduction_band_bottom_percent": {"Ir 5d": 59, "O 2p": 30, "La 5d": 5, "Cu 3d": 3, "La 4f": 1, "the rest": 2}, "shares_of_the_highest_filled_state_percent": {"Ir 5d": 50, "O 2p": 37, "Cu 3d": 4, "La 5d": 4, "La 4f": 1, "the rest": 3}, "shares_of_the_lowest_empty_state_percent": {"Ir 5d": 63, "O 2p": 29, "La 5d": 5, "La 4f": 1, "the rest": 2}}, "structure": {"cell": {"a": 10.276, "b": 5.381, "c": 5.472, "beta": 123.3}, "sites": [["La", "4i", 0.2537, 0, 0.7418], ["Cu", "2a", 0, 0, 0], ["Ir", "2d", 0, 0.5, 0.5], ["O", "4i", 0.2654, 0, 0.1793], ["O", "8j", 0.0581, 0.2485, 0.3107]], "relaxed_in": "r²SCAN+U (U = 3 eV on Cu)", "starting_structure": "a calculated one from the Alexandria database"}, "ground_state": {"method": "r²SCAN+U", "program": "our DFT code", "energy_above_hull_meV_per_atom": 35, "magnetic_order": "antiferromagnetic", "kind_of_order_is_decided_in_this_method": false}, "notes_on_the_results": {"notes": ["The remaining notes are on the crystal's structure and ground state.", "Another structure of this formula, one built by analogy with a form of La₂CuSnO₆, in space group P2_1/m, lies 17 meV per atom below the crystal.", "The magnetic order is undecided, since the lowest states are too close to rank with confidence.", "The gap depends on the order: in r²SCAN+U and on the same k-points, another state, with a net moment of 2.0 μB per formula unit, has a gap that is 0.17 eV narrower.", "The electrons with a U may settle in several states, and this is the lowest that a search found in this cell.", "The crystal has moments on Ir, which has no U, and in our tests on such compounds the gap in r²SCAN+U was typically a third of HSE06's."]}, "run_times": {"this_property": ["Our DFT code, r²SCAN+U single point with density of states (20 atoms, 144 k-points, 770-point k-mesh for the density of states, spin-polarised): 50 s on 16 vCPUs (AMD EPYC)."]}}